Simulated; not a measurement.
{"reaction": "[Mn(H₂O)₆]²⁺ + C₂H₄O₇P₂⁴⁻ ⇌ [Mn(C₂H₄O₇P₂)(H₂O)₄]²⁻ + 2 H₂O", "what": "Binding of C₂H₄O₇P₂⁴⁻, to give Mn(II) with 1 × 1-hydroxyethane-1,1-diphosphonate, at a net charge of −2", "ligand": {"name": "1-hydroxyethane-1,1-diphosphonate", "as_a_neutral_molecule": "C₂H₈O₇P₂", "SMILES_without_its_movable_protons,_and_with_its_donors_numbered": "[O-:1]P([O-:2])(=[O:3])C(C)([O-:7])P([O-:4])([O-:5])=[O:6]"}, "about": "An equilibrium in water at 25 °C and infinite dilution, of the sort that decides what wet etches, cleans and polishes dissolve and keep in solution. A complex here has one central atom, and is given in its lowest form found, with whatever number of bound waters that has. Ions and ligands are crossed to fill series, so many of these species would really precipitate, polymerise or react further, or form too slowly to be seen, and none of that is considered.", "series": ["Binding of C₂H₄O₇P₂⁴⁻, to give M(II) with 1 × 1-hydroxyethane-1,1-diphosphonate, at a net charge of −2", "Binding of L, with a charge of −4, to give Mn(II) with 1 × L, at a net charge of −2", "Binding of C₂H₄O₇P₂⁴⁻, to give Mn(II) with n × 1-hydroxyethane-1,1-diphosphonate, at a net charge of +2 − 4n"], "method": {"solvent": "There are two models of the water, both inside a continuum. The fuller one gives each solute 12 explicit outer waters, beyond any that are bound to its centre. The other has no outer waters. The continuum has no hydrogen bonds, and hydrates small or highly charged ions too weakly, so without outer waters a reaction that neutralises charge is often too favourable by many powers of ten.", "structures": "The learned potential OrbMol-v2, with a cheap continuum and corrections from DFT, searched the number of bound waters, the donors, the protons' places, the shape and the conformation. The lowest forms were then relaxed in B3LYP-D4 by PySCF, in C-PCM water with SMD's radii, with def2-SVP on H to F, def2-TZVP on heavier atoms (less the main groups' f functions), and diffuse functions on N, chalcogens and halogens. They were ranked by their free energy in ωB97M-V, the main method, less 8 kJ/mol for each bound water, which is our estimate of its gain from outer waters. The lowest was given outer waters, as were any close second and any likely form with one or two more bound waters, which may last only among outer ones. The lowest of those was then taken, by that method and the potential's vibrations, or by DFT's own where those were in doubt. It's used in every method. The model with no outer waters uses the form from which that cluster was begun, which needn't be its own lowest. Except under its clusters, a species is described below as it is with no outer waters.", "outer_waters": "The learned potential searched about 250 arrangements of the outer waters on that form, and B3LYP-D4 relaxed the whole of the likeliest cluster in which the solute keeps its protons and ligands. Its vibrations are from one-sided differences of DFT's forces, less the potential's estimate of their anharmonic error. A solute X has the chemical potential of X(H₂O)₁₂, less that of (H₂O)₁₂ at a twelfth of the liquid's concentration. One minimum so stands for the liquid's many arrangements. Bound waters may come off as it relaxes, which leaves more than 12 outer ones, and those further ones are subtracted at water's own chemical potential. The solute's conformation isn't searched again among the waters, so it may keep an inner hydrogen bond that they would really open. A free ligand, or an ion with only water's ligands, usually has the mean of two or three independent searches. Any CCSD(T) value with outer waters is ωB97M-V's, plus what CCSD(T) changes in the reaction without them, in which each proton is for this counted as H₃O⁺ less H₂O. There is none if a species has another form among the waters.", "free_energies": "All methods share the terms for nuclear motion: a rigid rotor with B3LYP-D4's unscaled harmonic vibrations, from differences of its forces, with Grimme's free-rotor entropy for modes under about 100 cm⁻¹. Small imaginary wavenumbers, which waters' nearly free turns often give, count as real. The terms include the spin's multiplicity and the symmetry number, which for a complex and its clusters is that of its donors on the nearest ideal polyhedron, halved if it's chiral and its ligand isn't. A linear complex has the whole molecule's, if that is larger. Other forms, conformers and orbital degeneracy aren't counted. Solutes are at 1 mol/L, and water is the pure liquid.", "stand_ins": "So it searched again, with a closed-shell element standing in for the centre, for the forms and outer waters of [Mn(C₂H₄O₇P₂)(H₂O)₄]²⁻. DFT relaxed both results with the real element, and the second was taken if it was clearly lower or a new form.", "energies": "Final energies are single points by PySCF, in the def2-TZVPD basis with density fitting, in SMD's continuum of water at 25 °C, with SMD18's radii for Br and I and at least 2 Å for each metal. Elements past Kr have def2's scalar-relativistic core potentials, and there is no other relativity, no spin–orbit coupling and no counterpoise correction. The second continuum is C-PCM, with 1.2 times the van der Waals radii (1.32 Å for H, and at least 2.4 Å for metals) and no surface tensions. The values in a vacuum are on the same structures. There most ions with two or more negative charges don't bind their last electrons, which only the basis holds in. Open shells are unrestricted. Several fillings of the centre's open shell were tried where its levels lie close.", "water": "With outer waters, a water molecule's chemical potential is the step from (H₂O)₁₂ to (H₂O)₁₃, by the means of about 16 searches of each. Without them, it's that of one molecule in the continuum, at 55.34 mol/L.", "properties": "Charges, spins and Wiberg's bond orders are of ωB97M-V's orbitals in SMD, in intrinsic atomic orbitals that are built on the free atoms' Hartree–Fock orbitals. The frontier levels are that calculation's too, where the lowest empty one is often a diffuse state, and the dipole is about the centre of mass.", "tests": "Of 464 species that were searched again with twice the starts, 13 came out over 14 kJ/mol lower with outer waters, which is 2.5 powers of ten in a constant, and 13 as much higher. The largest fall was 25 kJ/mol. Of 925 searches of outer waters on ions that had several, 1 ended over 25 kJ/mol above their middle one, or the lower of two. Such a stray is left out, but wouldn't be noticed in a complex with a ligand, which nearly always has only one. In 189 reactions with no outer waters, ωB97M-V/def2-QZVPPD was 2.9 kJ/mol from the main method on average (4.2% of their free energies' mean size). In 189 reactions with no outer waters, ωB97M-V by Psi4 was 0.9 kJ/mol from the main method on average (1.3% of their free energies' mean size).", "runs": "The runs below include those on rival forms, whose warnings needn't apply to the forms that are used."}, "results": [{"model": "with 12 outer waters", "equation": "[Mn(H₂O)₆]²⁺ + C₂H₄O₇P₂⁴⁻ ⇌ [Mn(C₂H₄O₇P₂)(H₂O)₄]²⁻ + 2 H₂O", "known_error": "Against 553 binding constants that were measured, or follow from measured constants, ωB97M-V's values with 12 outer waters were 2.5 powers of ten off on average (50% of their mean size), with a mean error of +1.8. The other methods' average misses were: PBE0-D3(BJ) 3.3, r²SCAN-D4 2.9, CCSD(T) 2.5 (on 131). Between like-charged cases that differ only in the ion or the ligand, the 2741 changes were off by 67% of their measured mean size, and 92% of the 1754 of a power of ten or more had the right sign. Within one oxidation state, the 2708 changes were off by 67% of their measured mean size, and 92% of the 1736 of a power of ten or more had the right sign. The check of ωB97M-V, whose marks were 2 powers of ten, 50% and 85%, was missed. For the 172 with a ligand that we class, like this one, as binding by two donors, the mean error was +2.3, with a standard deviation of 1.8. For the 20 with this case's charges, the mean error was +9.3, with a standard deviation of 4.6. For the 22 with this ion, the mean error was +1.9, with a standard deviation of 3.3. For the 5 with this ligand, the mean error was +2.5, with a standard deviation of 1.8.", "scatter": "Independent searches of one solute's outer waters scatter by about 6 kJ/mol, which here is a standard deviation of about 1.4 in the value.", "log₁₀ K of binding": {"ωB97M-V": 14.3, "PBE0-D3(BJ)": 15.9, "r²SCAN-D4": 15.4}, "agreement": "The 3 methods agree in sign, and span 1.6, or 11% of ωB97M-V's value. They share the structures and the model of the water, whose errors aren't in that spread."}, {"model": "with no outer waters", "equation": "[Mn(H₂O)₆]²⁺ + C₂H₄O₇P₂⁴⁻ ⇌ [Mn(C₂H₄O₇P₂)(H₂O)₄]²⁻ + 2 H₂O", "known_error": "Against 553 binding constants that were measured, or follow from measured constants, ωB97M-V's values with no outer waters were 9.3 powers of ten off on average (185% of their mean size), with a mean error of +9.3. The other methods' average misses were: PBE0-D3(BJ) 10.0, r²SCAN-D4 10.1, LC-ωPBE-D3(BJ) 10.4, CCSD(T) 9.1 (on 188). Between like-charged cases that differ only in the ion or the ligand, the 2741 changes were off by 121% of their measured mean size, and 93% of the 1754 of a power of ten or more had the right sign. Within one oxidation state, the 2708 changes were off by 120% of their measured mean size, and 93% of the 1736 of a power of ten or more had the right sign. The check of ωB97M-V, whose marks were 2 powers of ten, 50% and 85%, was missed. For the 172 with a ligand that we class, like this one, as binding by two donors, the mean error was +9.8, with a standard deviation of 4.6. For the 20 with this case's charges, the mean error was +22.1, with a standard deviation of 4.2. For the 22 with this ion, the mean error was +7.7, with a standard deviation of 5.3. For the 5 with this ligand, the mean error was +17.5, with a standard deviation of 4.3.", "log₁₀ K of binding": {"ωB97M-V": 27.4, "PBE0-D3(BJ)": 29.2, "r²SCAN-D4": 29.2, "LC-ωPBE-D3(BJ)": 28.7}, "agreement": "The 4 methods agree in sign, and span 1.8, or 7% of ωB97M-V's value. They share the structures and the model of the water, whose errors aren't in that spread.", "in_another_continuum": {"ωB97M-V in C-PCM": 42.6}}], "free_energy's_parts_kJ_per_mol": {"ωB97M-V energy in a vacuum": -3046.1, "ωB97M-V SMD solvation": 2882.9, "B3LYP-D4 nuclear motion, with spin and symmetry": 7.0, "total with no outer waters": -156.2, "ωB97M-V change to the model with outer waters": 74.4, "total with 12 outer waters": -81.9}, "species": [{"species": "[Mn(H₂O)₆]²⁺", "spin": "sextet", "spins_tried": ["sextet"], "ωB97M-V_⟨S²⟩": 8.752, "coordination_number": 6, "shape": "octahedral", "bonds_to_the_centre": [{"donor": "H₂O", "B3LYP-D4_lengths_Å": [2.21, 2.212, 2.213, 2.213, 2.215, 2.215], "ωB97M-V_bond_orders": [0.15, 0.15, 0.15, 0.15, 0.15, 0.15]}], "ωB97M-V_charges_e": {"Mn": 1.48, "H₂O, on average": 0.09}, "ωB97M-V_spin_on_the_centre": 4.81, "most_positive_proton": {"on": "O", "ωB97M-V_charge_e": 0.435, "B3LYP-D4_bond_length_Å": 0.971}, "ωB97M-V_levels_eV": {"highest filled": -10.016, "lowest empty": 0.285}, "ωB97M-V_dipole_D": 3.4, "ωB97M-V_SMD_solvation_energy_kJ_per_mol": -900.8, "B3LYP-D4_zero_point_energy_kJ_per_mol": 376.2, "symmetry_number": 24, "searched": {"relaxations by the learned potential": 264, "constitutions ranked by DFT": 10, "forms that DFT began to relax": 6}, "other_forms": [{"form": "[Mn(H₂O)₇]²⁺", "spin": "sextet", "shape": "capped trigonal prismatic", "donors": {"H₂O": 7}, "free_energy_above_it_with_no_outer_waters_kJ_per_mol": {"ωB97M-V": 15.7, "PBE0-D3(BJ)": 20.6, "r²SCAN-D4": 13.2, "LC-ωPBE-D3(BJ)": 22.6}}, {"form": "[Mn(H₂O)₅]²⁺", "spin": "sextet", "shape": "trigonal bipyramidal", "donors": {"H₂O": 5}, "free_energy_above_it_with_no_outer_waters_kJ_per_mol": {"ωB97M-V": 18.7, "PBE0-D3(BJ)": 15.2, "r²SCAN-D4": 19.7, "LC-ωPBE-D3(BJ)": 13.6}}], "forms_compared_with_outer_waters": {"about": "Each is from its own search, and as DFT left it. Their free energies are by ωB97M-V and the learned potential's vibrations, and are unsure by about 10 kJ/mol. ", "forms": [{"form": "[Mn(H₂O)₆]²⁺", "spin": "sextet", "shape": "octahedral", "donors": {"H₂O": 6}, "free_energy_kJ_per_mol": 0}, {"form": "[Mn(H₂O)₇]²⁺", "spin": "sextet", "shape": "capped trigonal prismatic", "donors": {"H₂O": 7}, "free_energy_kJ_per_mol": 14}]}, "its_clusters_with_outer_waters": [{"hydrogen_bonds_given_to_the_outer_waters": 12, "hydrogen_bonds_taken_from_them": 3, "ωB97M-V_charge_on_them_e": 0.6, "B3LYP-D4_bonds_to_the_centre_Å": {"H₂O": [2.188, 2.193, 2.224, 2.242, 2.256, 2.274]}, "ωB97M-V_chemical_potential_less_that_with_no_outer_waters_kJ_per_mol": -12.7}, {"hydrogen_bonds_given_to_the_outer_waters": 12, "hydrogen_bonds_taken_from_them": 4, "ωB97M-V_charge_on_them_e": 0.56, "B3LYP-D4_bonds_to_the_centre_Å": {"H₂O": [2.191, 2.219, 2.229, 2.239, 2.254, 2.256]}, "ωB97M-V_chemical_potential_less_that_with_no_outer_waters_kJ_per_mol": -19.8}]}, {"species": "C₂H₄O₇P₂⁴⁻", "spin": "singlet", "the_ligands'_movable_protons_are_on": {"alcohol O": 1}, "most_positive_proton": {"on": "O", "ωB97M-V_charge_e": 0.375, "B3LYP-D4_bond_length_Å": 0.977}, "ωB97M-V_most_negative_donor's_charge_e": -1.23, "ωB97M-V_levels_eV": {"highest filled": -8.536, "lowest empty": 1.24}, "ωB97M-V_dipole_D": 9.44, "ωB97M-V_SMD_solvation_energy_kJ_per_mol": -3119.6, "B3LYP-D4_zero_point_energy_kJ_per_mol": 216.3, "symmetry_number": 1, "searched": {"relaxations by the learned potential": 264, "constitutions ranked by DFT": 2, "forms that DFT began to relax": 5}, "its_clusters_with_outer_waters": [{"hydrogen_bonds_given_to_the_outer_waters": 0, "hydrogen_bonds_taken_from_them": 15, "ωB97M-V_charge_on_them_e": -1.2, "ωB97M-V_chemical_potential_less_that_with_no_outer_waters_kJ_per_mol": -110.8}, {"hydrogen_bonds_given_to_the_outer_waters": 0, "hydrogen_bonds_taken_from_them": 14, "ωB97M-V_charge_on_them_e": -1.15, "ωB97M-V_chemical_potential_less_that_with_no_outer_waters_kJ_per_mol": -105.7}, {"hydrogen_bonds_given_to_the_outer_waters": 0, "hydrogen_bonds_taken_from_them": 15, "ωB97M-V_charge_on_them_e": -1.21, "ωB97M-V_chemical_potential_less_that_with_no_outer_waters_kJ_per_mol": -111.9}]}, {"species": "[Mn(C₂H₄O₇P₂)(H₂O)₄]²⁻", "spin": "sextet", "spins_tried": ["sextet"], "ωB97M-V_⟨S²⟩": 8.752, "coordination_number": 6, "shape": "octahedral", "opposite_each_other": ["H₂O and H₂O", "H₂O and phosphoryl O of C₂H₄O₇P₂", "H₂O and phosphoryl O of C₂H₄O₇P₂"], "bonds_to_the_centre": [{"donor": "phosphoryl O of C₂H₄O₇P₂", "B3LYP-D4_lengths_Å": [2.12, 2.126], "ωB97M-V_bond_orders": [0.21, 0.21]}, {"donor": "H₂O", "B3LYP-D4_lengths_Å": [2.251, 2.256, 2.268, 2.276], "ωB97M-V_bond_orders": [0.14, 0.14, 0.13, 0.13]}], "ωB97M-V_charges_e": {"Mn": 1.43, "C₂H₄O₇P₂": -3.48, "H₂O, on average": 0.01}, "ωB97M-V_spin_on_the_centre": 4.79, "the_ligands'_movable_protons_are_on": {"alcohol O": 1}, "most_positive_proton": {"on": "O", "ωB97M-V_charge_e": 0.429, "B3LYP-D4_bond_length_Å": 0.971}, "ωB97M-V_levels_eV": {"highest filled": -8.414, "lowest empty": 0.648}, "ωB97M-V_dipole_D": 29.37, "ωB97M-V_SMD_solvation_energy_kJ_per_mol": -1075.9, "B3LYP-D4_zero_point_energy_kJ_per_mol": 475.8, "symmetry_number": 2, "searched": {"relaxations by the learned potential": 616, "constitutions ranked by DFT": 64, "forms that DFT began to relax": 18}, "other_forms": [{"form": "[Mn(C₂H₄O₇P₂)(H₂O)₃]²⁻", "spin": "sextet", "shape": "trigonal bipyramidal", "donors": {"phosphoryl O of C₂H₄O₇P₂": 2, "H₂O": 3}, "the_ligands'_movable_protons_are_on": {"alcohol O": 1}, "free_energy_above_it_with_no_outer_waters_kJ_per_mol": {"ωB97M-V": 9.7, "PBE0-D3(BJ)": 4.4, "r²SCAN-D4": 8.1, "LC-ωPBE-D3(BJ)": 3.4}}, {"form": "[Mn(C₂H₅O₇P₂)(OH)(H₂O)₂]²⁻", "spin": "sextet", "shape": "trigonal bipyramidal", "donors": {"phosphoryl O of C₂H₅O₇P₂": 2, "H₂O": 2, "OH": 1}, "the_ligands'_movable_protons_are_on": {"phosphoryl O": 1, "alcohol O": 1}, "free_energy_above_it_with_no_outer_waters_kJ_per_mol": {"ωB97M-V": 11.4, "PBE0-D3(BJ)": 6.0, "r²SCAN-D4": 10.2, "LC-ωPBE-D3(BJ)": 4.9}}], "B3LYP-D4_harmonic_wavenumbers_cm⁻¹": "57i 38 51 54 74 89 94 98 110 135 140 150 177 192 207 224 232 239 248 249 262 273 278 279 299 302 317 325 345 353 403 413 415 428 438 449 472 476 506 528 537 542 561 567 633 783 901 925 966 989 1003 1016 1038 1062 1074 1092 1098 1140 1322 1373 1438 1441 1573 1573 1585 1598 2778 2850 3029 3109 3130 3597 3756 3756 3811 3812 3833 3835", "B3LYP-D4_atoms_Å": "Mn 0.000 0.000 0.000; O 0.031 -1.658 1.320; P -0.407 -3.057 0.827; O -0.274 -4.119 1.913; O 0.322 -3.402 -0.479; C -2.251 -3.023 0.479; C -2.583 -3.991 -0.664; O -2.915 -3.480 1.684; P -2.902 -1.316 0.098; O -1.839 -0.672 -0.829; O -2.996 -0.550 1.428; O -4.247 -1.470 -0.593; H -3.673 -4.116 -0.740; H -2.210 -3.617 -1.628; H -2.131 -4.979 -0.481; O -0.020 1.766 -1.436; O 1.916 0.902 0.812; O -1.094 1.178 1.576; O 1.271 -1.188 -1.436; H -2.244 -4.006 2.162; H -0.690 1.684 -2.134; H 0.810 1.956 -1.903; H 1.848 1.799 1.175; H 2.667 0.932 0.198; H -1.911 0.570 1.595; H -1.413 2.044 1.281; H 0.952 -2.113 -1.162; H 1.012 -1.081 -2.364", "its_clusters_with_outer_waters": [{"hydrogen_bonds_given_to_the_outer_waters": 5, "hydrogen_bonds_taken_from_them": 11, "ωB97M-V_charge_on_them_e": -0.61, "B3LYP-D4_bonds_to_the_centre_Å": {"phosphoryl O of C₂H₄O₇P₂": [2.145, 2.179], "H₂O": [2.238, 2.248, 2.251, 2.26]}, "ωB97M-V_chemical_potential_less_that_with_no_outer_waters_kJ_per_mol": -69.5}], "the_first_cluster's_B3LYP-D4_atoms_Å": "Mn 0.000 0.000 0.000; O 0.289 -1.528 1.477; P 0.067 -3.034 1.208; O 0.538 -3.876 2.391; O 0.716 -3.433 -0.119; C -1.790 -3.317 1.049; C -2.065 -4.382 -0.014; O -2.324 -3.839 2.280; P -2.697 -1.747 0.628; O -1.862 -1.030 -0.466; O -2.749 -0.891 1.904; O -4.078 -2.113 0.098; H -3.134 -4.640 -0.011; H -1.796 -4.023 -1.015; H -1.485 -5.292 0.195; O -0.338 1.557 -1.603; O 1.878 1.073 0.624; O -1.101 1.177 1.553; O 1.046 -1.244 -1.553; H -2.136 -3.232 3.035; H -1.281 1.616 -1.855; H -0.089 2.458 -1.342; H 2.063 0.763 1.544; H 2.669 0.849 0.110; H -1.751 0.470 1.815; H -1.666 1.884 1.155; H 1.020 -2.130 -1.083; H 0.387 -1.352 -2.274; O 1.824 -0.141 3.124; H 1.220 -0.728 2.589; H 1.232 0.458 3.604; O -3.158 1.045 -1.619; H -2.713 0.272 -1.186; H -4.075 0.713 -1.742; O 0.546 -6.550 2.266; H 1.255 -6.848 2.855; H 0.537 -5.557 2.353; O 1.370 -6.067 -0.415; H 1.133 -6.397 0.477; H 1.143 -5.105 -0.356; O -5.471 -0.487 -1.563; H -6.211 -0.148 -1.036; H -4.972 -1.085 -0.945; O -2.874 2.903 0.356; H -3.044 2.285 -0.401; H -2.495 3.698 -0.048; O -1.942 -1.960 4.280; H -2.099 -1.402 3.484; H -0.969 -2.003 4.421; O -5.008 -4.421 2.802; H -4.075 -4.231 2.557; H -5.494 -3.617 2.512; O -6.193 -2.084 1.770; H -5.451 -2.107 1.111; H -5.937 -1.326 2.340; O 0.777 -2.499 4.684; H 0.737 -3.041 3.849; H 1.313 -1.726 4.433; O -1.304 -1.735 -3.011; H -1.667 -1.021 -3.556; H -1.629 -1.542 -2.095; O -4.940 0.047 3.123; H -4.123 -0.265 2.647; H -5.151 0.904 2.724"}], "run_times": ["a search by a learned potential (OrbMol-v2, with a cheap continuum), with single points by B3LYP-D4 in C-PCM water in PySCF, 2 runs (3 to 22 atoms): 18 to 195 s each on 8 vCPUs (AMD EPYC).", "relaxation of the likeliest forms by B3LYP-D4 in C-PCM water, in PySCF, 3 runs (15 to 22 atoms): 229 to 803 s each on 8 vCPUs (AMD EPYC).", "a search by a learned potential (OrbMol-v2, with a cheap continuum), with single points and forces by B3LYP-D4 in C-PCM water in PySCF (22 atoms): 303 s on 8 vCPUs (AMD EPYC).", "relaxation of the likeliest forms by B3LYP-D4 in C-PCM water, in PySCF (3 atoms): 17 s on 4 vCPUs (AMD EPYC).", "vibrations by B3LYP-D4 in C-PCM water, in PySCF (3 atoms): 5 s on 4 vCPUs (AMD EPYC).", "def2-TZVPD single points in PySCF, in four functionals in SMD water, and in ωB97M-V also in C-PCM and a vacuum, 7 runs (3 to 22 atoms): 11 to 790 s each on 4 vCPUs (AMD EPYC, Intel Xeon).", "vibrations by B3LYP-D4 in C-PCM water, in PySCF, 4 runs (15 to 22 atoms): 174 to 562 s each on 16 vCPUs (AMD EPYC).", "a search of outer waters by a learned potential (OrbMol-v2, with a cheap continuum), 8 runs (51 to 64 atoms): 606 to 1,579 s each on 32 vCPUs (AMD EPYC, Intel Xeon).", "relaxation with outer waters by B3LYP-D4 in C-PCM water, in PySCF, 7 runs (51 to 58 atoms): 835 to 1,481 s each on 16 vCPUs (AMD EPYC, Intel Xeon).", "def2-TZVPD single points in PySCF, in three functionals in SMD water, 2 runs (55 atoms): 1,291 to 1,376 s each on 16 vCPUs (Intel Xeon).", "def2-TZVPD single points in PySCF, in three functionals in SMD water, 5 runs (51 to 58 atoms): 578 to 980 s each on 32 vCPUs (AMD EPYC, Intel Xeon).", "vibrations with outer waters by B3LYP-D4 in C-PCM water, in PySCF, 19 runs (51 to 64 atoms): 1,487 to 3,937 s each on 32 vCPUs (AMD EPYC, Intel Xeon).", "a search by a learned potential (OrbMol-v2, with a cheap continuum), with single points by B3LYP-D4 in C-PCM water in PySCF (15 atoms): 89 s on 16 vCPUs (Intel Xeon).", "a search by a learned potential (OrbMol-v2, with a cheap continuum), with single points and forces by B3LYP-D4 in C-PCM water in PySCF (31 atoms): 1,955 s on 16 vCPUs (AMD EPYC).", "relaxation of the likeliest forms by B3LYP-D4 in C-PCM water, in PySCF, 2 runs (28 atoms): 1,727 to 1,736 s each on 16 vCPUs (AMD EPYC).", "a search by a learned potential (OrbMol-v2, with a cheap continuum and a closed-shell stand-in for the centre), with single points and forces by B3LYP-D4 in C-PCM water in PySCF (31 atoms): 1,615 s on 16 vCPUs (AMD EPYC).", "def2-TZVPD single points in PySCF, in four functionals in SMD water, and in ωB97M-V also in C-PCM and a vacuum, 7 runs (22 to 28 atoms): 1,012 to 1,844 s each on 8 vCPUs (AMD EPYC, Intel Xeon).", "vibrations by B3LYP-D4 in C-PCM water, in PySCF, 3 runs (25 to 28 atoms): 917 to 1,036 s each on 32 vCPUs (AMD EPYC).", "relaxation with outer waters by B3LYP-D4 in C-PCM water, in PySCF, 2 runs (64 atoms): 1,617 to 1,914 s each on 32 vCPUs (AMD EPYC, Intel Xeon).", "a search of outer waters by a learned potential (OrbMol-v2, with a cheap continuum), with a closed-shell stand-in for the centre (64 atoms): 1,975 s on 32 vCPUs (AMD EPYC).", "def2-TZVPD single points in PySCF, in three functionals in SMD water (64 atoms): 1,390 s on 60 vCPUs (Intel Xeon)."]}